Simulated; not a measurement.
{"formula": "Fe3Pd4Cu", "space_group": "I4/mmm", "property": "orbital make-up of the electronic states", "method": {"name": "r²SCAN, with Löwdin's projections of the states", "program": "our DFT code", "known_error": "In our tests on 61 crystals, our DFT code and VASP agreed within 0.05 eV on a centre and 1 point on a share nine times in ten, but another choice of orbitals often changes a share by 10 to 60% of itself, and typically moves a centre by 0.1 eV, or by 0.3 for an early metal's d and 0.7 for a metal's p."}, "notes": ["Our DFT code projects the states on free atoms' orbitals, made orthogonal by Löwdin's method, and our own script averages over energy, so counts and shares are approximate.", "A shell's centre is the mean energy of the middle 80% of its filled states, over all its element's atoms, and its marks are the means around their 10% and 90% points. Its count includes its share of the bonds, so a formally empty shell has one too.", "Energies are from the Fermi level, and states are counted down to −12 eV. A shell may have gaps between its marks, so its centre is a mean and needn't be a level. Weight in a distant band can pull a mark far out, and the centre too.", "Densities of states are of both spins, and are converged to about 5%, except beside narrow peaks and in dips. Those at the Fermi level are averaged over about 0.1 eV, so beside a steep edge they take in its tail.", "The rest of the states lies in shells that aren't named, such as most elements' outer s, or in no orbital, as between the atoms. Most metals' empty p shells aren't projected on, so their neighbours' counts and shares take in part of that weight.", "The remaining notes are on the crystal's structure and ground state.", "r²SCAN puts the magnetic metals Cr, Fe and Co too low in energy beside many of their compounds, so one that has been made can seem unstable, most of all where that element is among its competing phases.", "r²SCAN can give a metal moments that are too large, or that the real one lacks, and can choose the wrong order."], "structure": {"cell": {"a": 3.881, "c": 14.474}, "sites": [["Fe", "2a", 0, 0, 0], ["Fe", "4e", 0, 0, 0.2519], ["Pd", "8g", 0, 0.5, 0.123], ["Cu", "2b", 0, 0, 0.5]], "relaxed_in": "r²SCAN", "starting_structure": "a calculated one from the Alexandria database"}, "values": {"filled_shells": {"Fe 3d": {"electrons_per_atom": 6.5, "centre_eV": -3.51, "lower_mark_eV": -5.4, "upper_mark_eV": -0.8}, "Pd 4d": {"electrons_per_atom": 9.3, "centre_eV": -3.48, "lower_mark_eV": -5.4, "upper_mark_eV": -1.6}, "Cu 3d": {"electrons_per_atom": 9.8, "centre_eV": -2.61, "lower_mark_eV": -4.4, "upper_mark_eV": -1.4}}, "states_at_the_fermi_level_per_eV_per_atom": 0.59, "mean_states_per_eV_per_atom_in_ranges_from_the_fermi_level": {"−1.5 to 0 eV": 0.76, "−0.3 to 0 eV": 0.57, "0 to 0.3 eV": 0.63, "0 to 1.5 eV": 0.88}, "shares_at_the_fermi_level_percent": {"Fe 3d": 58, "Pd 4d": 17, "Cu 3d": 3, "the rest": 21}, "states_at_the_fermi_level_per_eV_per_atom_of_its_element": {"Fe 3d": 0.92, "Pd 4d": 0.21, "Cu 3d": 0.16}}, "ground_state": {"method": "r²SCAN", "program": "our DFT code", "energy_above_hull_meV_per_atom": 18, "magnetic_order": "ferromagnetic"}, "notes_on_the_results": {"notes": ["Within 1.5 eV of the Fermi level the density of states, per eV and atom and averaged over about 0.1 eV, is highest (1.47) at −1.40 eV. Within 1.5 eV of the Fermi level it is lowest (0.49) at −0.60 eV."]}, "run_times": {"this_property": ["Our DFT code, r²SCAN single point with density of states (8 atoms, 10×10×10 k-mesh, 18×18×18 k-mesh for the density of states, spin-polarised): 41 s on 16 vCPUs (AMD EPYC)."]}}